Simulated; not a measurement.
{"formula": "PtZnSi", "space_group": "Pnma", "property": "optical response and colour of a metal", "method": {"name": "r²SCAN", "program": "dft", "known_error": "In our tests on 21 metals, its reflectance near 633 nm missed the measured one by 4 percentage points in the median, but by 19 to 28 in copper, TiN and AuAl₂, and in an earlier test by 38 in VN."}, "notes": ["The spectrum is that of independent particles, without local fields or spin–orbit coupling. The free electrons' damping isn't calculated, but taken as 0.1 eV. The transitions between bands are smeared by 0.1 eV, and their lifetimes, which would smooth peaks and dips, are left out.", "A reflectance is a flat surface's at normal incidence, and the colour is that of its mirror reflection in daylight. They and ε are means over polarisations. The film is free-standing and has that mean ε, and the sunlight is AM1.5G. The sphere is far smaller than the wavelength, and a value for a range is a mean over photon energy.", "The lowest plasmon is taken as the first energy at which ε₁ rises through zero with an ε₂ under 2, or under 5 if that zero is sharp. The strongest peak of energy loss can lie far higher. Over 8 eV ε₁ often grazes zero, so the plasmon can be many eV wide, and another zero could have counted. Its energy hasn't been tested against measurement."], "values": {"unscreened_plasma_energy_of_free_electrons_eV": 4.7, "least_unscreened_plasma_energy_over_polarisations_eV": 4.25, "polarisation_of_plasmon_and_onset": "along b", "lowest_plasmon_eV": 18.7, "interband_onset_eV": null, "reflectance_percent": {"450 nm": 48, "550 nm": 49, "633 nm": 56, "650 nm": 58}, "permittivity_at_633_nm": {"ε1": -4.6, "ε2": 17}, "interband_ε2": {"0.5 eV": 54, "0.75 eV": 52, "1 eV": 40, "1.25 eV": 30, "1.5 eV": 31, "2 eV": 16, "3 eV": 12, "5 eV": 9.4}, "plasmonic_quality_−ε1/ε2_at_633_nm": 0.27, "colour_CIELAB": {"L*": 76, "a*": 4, "b*": 2, "C*": 5}, "sunlight_absorbed_by_an_opaque_piece_percent": 40, "daylight_through_a_10_nm_film_percent": 30, "width_of_hyperbolic_range_eV": 0.0, "absorption_of_a_small_sphere_in_water_um2_per_um3": {"400 to 700 nm": 17, "700 to 1350 nm": 4.7}, "mean_interband_ε2_from_800_to_2500_nm": 41}, "structure": {"cell": {"a": 6.089, "b": 3.734, "c": 7.832}, "sites": [["Pt", "4c", 0.217, 0.25, 0.1515], ["Zn", "4c", 0.4577, 0.25, 0.8514], ["Si", "4c", 0.3397, 0.25, 0.4533]], "relaxed_in": "r²SCAN", "starting_structure": "a calculated one from the Alexandria database"}, "ground_state": {"method": "r²SCAN", "program": "dft", "energy_above_hull_meV_per_atom": 37, "magnetic_order": "none"}, "notes_on_the_results": {"notes": ["The free electrons' plasma energy is 4.70 eV (4.7 along a, 5.1 along b and 4.3 along c). The plasmon is given for light polarised along b, where the crystal conducts best. That polarisation's ε₁ first rises through zero at 2.38 eV, but with an ε₂ of 12 that is too damped to count as a plasmon. The lowest zero that is sharp, or has little loss, is the plasmon at 18.70 eV.", "For light polarised along b, the ε₂ of the transitions between bands is already over 1 at 0.3 eV, the lowest energy that is looked at, so no onset is given. A clear window, in which it stays under 1 just above the plasmon, is looked for only where the plasmon lies under 5 eV.", "At 633 nm, by axis, ε is −6.2 + 28i along a, −6.7 + 12i along b and −0.73 + 11i along c. Depending on the polarisation, it reflects 63% along a, 59% along b and 45% along c, a contrast of 18 points.", "The absorption of a small sphere of it in water has no strong, clear peak between 0.5 and 5 eV, but rises to 55 μm² per μm³ by 5 eV. The sphere's plasmon needs ε₁ near −3.5 and a small ε₂.", "From 2.00 eV to 3.98 eV, ε₁ is negative for one polarisation and positive for another, and that is the widest of several such stretches. But to count as hyperbolic it has to be larger in size than ε₂ in both, and no such range is 0.05 eV wide. Within that stretch it comes nearest at 2.44 eV, where ε is −7.0 + 17i along a, 0.27 + 12i along b and 5.5 + 11i along c.", "The remaining notes are on the crystal's structure and ground state.", "The crystal lies 37 meV per atom above another structure of this formula, one built by analogy with a form of PtBeSi, in space group Pnma too but with its atoms arranged differently."]}, "run_times": {"this_property": ["r²SCAN single point with independent-particle optics (12 atoms, 320 k-points, 160-point k-mesh for the optics, 145 bands, k·p interpolation between the k-points): 1.8 min on 4 vCPUs (AMD EPYC)."]}}